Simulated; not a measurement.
{"formula": "BaNiAgP", "space_group": "P4/nmm", "property": "electric field gradients and quadrupole couplings", "method": {"name": "r²SCAN", "program": "our DFT code", "known_error": "In our tests on 74 crystals, 83 quadrupole couplings of various elements lay typically 10% from the measured ones, and within 25% four times in five, though small ones can be far off."}, "notes": ["The gradients are for atoms at rest. Vzz is the tensor's principal value of largest size. A coupling is the size of eQVzz/h, for the isotope's tabulated quadrupole moment Q (Stone, IAEA, INDC(NDS)-0833, 2021).", "The gradient at Ni is less sure than the known error says. In our repeats of gradients over 0.3 × 10²¹ V/m² that passed our other checks, our DFT code's and VASP's sizes differed by over a quarter at 17 of 48 sites of Ni and 12 of 44 of Ir, against 4% of all others."], "caution": "Some of these results are doubtful; see the notes after them.", "structure": {"origin_choice": 2, "cell": {"a": 3.912, "c": 11.598}, "sites": [["Ba", "2c", 0.25, 0.25, 0.2428], ["Ni", "2a", 0.75, 0.25, 0], ["Ag", "2b", 0.75, 0.25, 0.5], ["P", "2c", 0.25, 0.25, 0.9034]], "relaxed_in": "r²SCAN", "starting_structure": "a calculated one from the Alexandria database"}, "values": {"sites": {"Ba": {"Vzz_1e21_V_per_m2": -11.1, "asymmetry": 0.0, "Vzz_axis": "along c", "isotope": "137Ba", "quadrupole_coupling_size_MHz": 63.3, "highest_NQR_line_MHz": 31.6}, "Ni": {"Vzz_1e21_V_per_m2": 0.93, "asymmetry": 0.0, "isotope": "61Ni", "quadrupole_coupling_size_MHz": 3.64, "highest_NQR_line_MHz": 1.82}, "Ag": {"Vzz_1e21_V_per_m2": 13.1, "asymmetry": 0.0}, "P": {"Vzz_1e21_V_per_m2": 0.43, "asymmetry": 0.0}}}, "ground_state": {"method": "r²SCAN", "program": "our DFT code", "energy_above_hull_meV_per_atom": 126, "magnetic_order": "none"}, "notes_on_the_results": {"notes": ["At Ni, Ag and P, a coarser mesh of k-points may change the gradient by up to a quarter, or by 0.04 × 10²¹ V/m² where it is small."]}, "run_times": {"this_property": ["Our DFT code, r²SCAN single point with electric field gradients (8 atoms, 2,250 k-points): 20 s on 16 vCPUs (AMD EPYC).", "Our DFT code, r²SCAN single point with electric field gradients (8 atoms, 1,024 k-points): 18 s on 4 vCPUs (AMD EPYC).", "Together these used 6.5 vCPU-minutes."]}}